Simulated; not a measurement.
{"material": "amorphous Sn₅₄Al₂₄Zn₂₂ oxide", "nominal_atomic_percent": {"Al": 9.02, "O": 62.41, "Sn": 20.3, "Zn": 8.27}, "how_its_cells_were_made": "The learned potential PET-MAD-S 1.6 cooled 6 melts of about 99 atoms (starting temperature 3500 to 4000 K) at 77 to 88 K/ps, with its pressure corrected to DFT's, to 45% of their starting temperature, and then to 300 K in a few ps. VASP, in r²SCAN+rVV10 without spin, then relaxed each glass's atoms and volume at 0 K. Springs kept the hot anions from pairing. So fast a quench leaves more disorder than a real glass has, and the composition may really crystallise or unmix.", "cell": "Number 4 of 6. One cell's values scatter about the glass's.", "atoms_in_the_cell": {"Al": 10, "O": 63, "Sn": 20, "Zn": 8}, "structure": {"method": "A learned potential's quench, last relaxed in r²SCAN+rVV10 by our DFT code.", "cubic_cell_side_angstrom": 10.652, "positions_angstrom": {"Al": [[2.84, 1.95, 5.91], [8.9, 3.09, 10.45], [4.22, 4.25, 5.59], [1.55, 1.13, 2.8], [1.81, 4.8, 7.5], [2.7, 9.94, 4.71], [8.53, 6.8, 3.14], [6.19, 5.72, 6.76], [5.32, 6.3, 3.23], [3.73, 1.74, 0.76]], "O": [[4.68, 2.97, 10.48], [7.4, 2.01, 9.8], [3.65, 5.41, 4.27], [10.29, 1.03, 7.54], [5.36, 10.13, 8.49], [3.2, 8.35, 4.45], [8.16, 10.18, 2.03], [7.91, 1.97, 6.69], [5.68, 9.87, 3.12], [6.38, 8.5, 0.02], [8.3, 6.87, 9.57], [2.52, 2.41, 1.94], [0.84, 10.23, 1.93], [9.3, 10.37, 4.84], [4.99, 6.41, 10.1], [8.92, 3.94, 8.81], [0.04, 4.85, 6.78], [9.41, 5.35, 3.77], [6.06, 4.07, 5.77], [0.16, 6.25, 9.43], [10.04, 9.58, 10.46], [3.94, 2.75, 4.53], [2.29, 0.93, 10.5], [1.22, 9.89, 8.77], [7.37, 4.53, 0.33], [3.03, 0.1, 3.12], [1.11, 3.47, 8.84], [8.17, 8.0, 4.4], [6.54, 9.55, 5.64], [2.45, 5.14, 1.16], [9.47, 7.43, 1.85], [6.23, 7.43, 7.53], [10.18, 4.15, 0.78], [6.21, 4.78, 8.36], [1.88, 6.36, 6.3], [1.5, 1.54, 4.68], [1.11, 4.24, 3.55], [4.99, 4.72, 2.28], [4.38, 5.54, 6.84], [1.33, 9.91, 5.84], [8.0, 5.93, 6.56], [3.59, 8.72, 10.46], [7.49, 3.84, 3.2], [9.76, 7.79, 7.25], [1.41, 7.75, 0.85], [3.59, 8.3, 7.49], [8.08, 9.76, 7.69], [6.7, 1.23, 4.44], [10.13, 1.66, 10.25], [2.67, 5.35, 9.01], [2.69, 3.67, 6.42], [4.74, 0.29, 0.53], [2.5, 1.28, 7.51], [5.54, 1.9, 7.72], [8.38, 2.37, 1.42], [5.69, 6.73, 4.96], [5.07, 2.04, 2.18], [9.51, 2.78, 4.74], [4.44, 7.46, 2.16], [0.4, 7.45, 4.31], [3.89, 0.39, 5.55], [10.56, 1.74, 2.53], [6.94, 6.56, 2.33]], "Sn": [[1.15, 4.81, 10.36], [4.81, 0.97, 3.8], [9.7, 3.56, 2.74], [10.41, 1.08, 5.59], [3.05, 4.14, 2.82], [7.61, 9.95, 3.89], [6.56, 0.28, 7.06], [7.85, 8.09, 6.45], [5.03, 8.21, 8.95], [6.38, 3.35, 1.55], [6.88, 6.48, 0.25], [1.65, 9.57, 0.05], [7.14, 3.11, 8.19], [3.77, 7.14, 5.81], [9.35, 5.82, 8.1], [7.51, 2.98, 4.97], [0.48, 5.56, 4.91], [5.05, 9.18, 1.35], [1.06, 1.48, 8.91], [9.62, 0.47, 1.17]], "Zn": [[4.45, 4.61, 9.33], [0.62, 8.18, 6.11], [5.62, 1.1, 9.66], [9.82, 9.79, 8.48], [0.51, 8.14, 2.55], [3.25, 6.86, 0.69], [2.75, 10.01, 7.5], [9.86, 7.57, 0.0]]}}, "density": {"method": "The volume that VASP's r²SCAN+rVV10 gave after the learned potential's quench.", "known_error": "It was 4% from the measured density (root mean square) in 45 oxide glasses and dense films.", "g_per_cm3": 5.74}, "thermal_conductivity": {"method": "Calculated by the harmonic theory of Allen and Feldman, in r²SCAN+rVV10 without spin, by our plane-wave PAW DFT code. That relaxed the cell's atoms again at its volume, to 0.003 eV/Å, and found its force constants by perturbation theory, at 500 eV and Γ. They were interpolated to 4×4×4 wavevectors, with the long-ranged forces of the Born charges. A mode's diffusivity sums its couplings to the others by the heat flux, and we gave that sum's delta function a Gaussian's standard deviation of 1.2 meV, which is four spacings of the lower half of the modes. The modes have Bose–Einstein statistics, and the structure is frozen at every temperature. Anharmonicity, the long free paths of sound waves, any electrons' heat and a film's interfaces are left out.", "known_error": "It usually reads low, and it failed its check on films. For about 55 bulk oxide glasses at room temperature, it gave a median 0.8 of the measured value, and 0.65 to 1.1 for eight in ten. About a quarter of those were measured as diffusivities, which we multiplied by our own heat capacities. For 19 oxide and nitride films the median was 0.8 too, but that range was 0.5 to 1.6, and it predicted the changes between one laboratory's films no better than assuming none. In–Zn and In–Ga–Zn oxides read 0.45 to 0.75, and no oxide of Hf or Zr could be checked. Other temperatures are nearly unchecked, and the cold values can be much lower still, as Si₃N₄'s was at 100 K.", "at_300_k_w_per_m_k": 0.808, "along_x_y_and_z_at_300_k_w_per_m_k": [0.796, 0.806, 0.821], "by_temperature_w_per_m_k": {"100 K": 0.411, "150 K": 0.562, "200 K": 0.671, "250 K": 0.751, "300 K": 0.808, "400 K": 0.879, "500 K": 0.919, "600 K": 0.943}}, "dielectric_response": {"method": "Perturbation theory in r²SCAN+rVV10 by our DFT code, on a shifted 2×2×2 mesh, with the ions' part from the harmonic modes at Γ. One soft mode can dominate that part in a cell.", "known_error": "These weren't themselves checked against measurements. In 356 oxide cells both constants were a median 2% above those of a method in VASP, whose static constant erred by about 25% against measured oxides. That one was 1.6 to 1.8 times too high for five of nine films with much La or Zr, and only 0.4 to 0.6 of the four highest measured constants, those of Nb₂O₅, SrTa₂O₆, LaLuO₃ and a bismuth borate.", "electronic_dielectric_constant": 3.92, "static_dielectric_constant": 15.5, "mean_born_charges_e": {"Al": 2.96, "O": -2.01, "Sn": 3.98, "Zn": 2.16}}, "run_times": ["r²SCAN+rVV10 relaxation, perturbation theory with a field and Allen–Feldman sums in our DFT code (101 atoms): 567 s on 16 vCPUs (AMD EPYC)."]}